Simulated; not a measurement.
{"series": "The ions of Hf(SH)ₙ, in the gas", "what_changes": "the number of SH ligands, n", "about": "These values are gathered from the members' own records, and the series may have further members that aren't given here. A pair of members is compared in the methods that have both. The methods disagree on it if two put it in opposite orders, each by more than any stated margin, and it's otherwise too close to tell if one is within that margin. Signs are counted likewise. A percentage is null where the mean size is within the margin. Agreement between methods doesn't show that they're right.", "quantities": [{"quantity": "the vertical ionisation energy, in eV", "methods_and_checks": ["Single points in PySCF, in a triple-zeta basis with diffuse functions (quadruple zeta for CCSD(T)), on ωB97X-D3(BJ) structures, with a shared spin–orbit shift and, unless the value is vertical, zero-point energy. A member may never have been made. The check that follows covers only the members that are marked as within it. On 24 measured vertical ionisation energies of transition metals' compounds (d⁰ and d¹⁰ halides and oxides, metallocenes and two carbonyls), ωB97M-V is off by a mean of 0.22 eV (2.3%), which passes the limit of 5% that was set beforehand, as do its trends."], "members": [{"member": "Hf(SH)", "note": "In ωB97M-V, Hf(SH)⁺ at the neutral's structure is a mixture of spins (⟨S²⟩ is 0.41, against 0.00 for a pure singlet), and no energy is corrected for that. In the reference determinant of B2GP-PLYP-D3(BJ), Hf(SH) is a mixture of spins (⟨S²⟩ is 0.94, against 0.75 for a pure doublet), which makes B2GP-PLYP-D3(BJ) less sure.", "ωB97M-V": 6.78, "PBE0-D3(BJ)": 6.72, "r²SCAN-D4": 6.65, "B2GP-PLYP-D3(BJ)": 6.72, "CCSD(T)": 6.83}, {"member": "Hf(SH)2", "ωB97M-V": 7.64, "PBE0-D3(BJ)": 7.46, "r²SCAN-D4": 7.49, "B2GP-PLYP-D3(BJ)": 7.49, "CCSD(T)": 7.66}, {"member": "Hf(SH)3", "ωB97M-V": 7.33, "PBE0-D3(BJ)": 7.33, "r²SCAN-D4": 7.38, "B2GP-PLYP-D3(BJ)": 7.27, "CCSD(T)": 7.31}, {"member": "Hf(SH)4", "ωB97M-V": 9.96, "PBE0-D3(BJ)": 9.49, "r²SCAN-D4": 9.23, "B2GP-PLYP-D3(BJ)": 9.77, "CCSD(T)": 9.95}], "agreement": {"margin": 0.05, "all methods": {"on_each_member's_sign": {"agree": 4, "disagree": 0}, "on_each_pair's_order": {"agree": 6, "disagree": 0}}, "PBE0-D3(BJ) against ωB97M-V": {"on_each_member's_sign": {"agree": 4, "disagree": 0}, "on_each_pair's_order": {"agree": 6, "disagree": 0}, "mean_difference": -0.178, "mean_absolute_difference_as_percent_of_the_mean_size": 2.2, "mean_absolute_difference_in_changes_between_members_as_percent_of_their_mean_size": 15.5}, "r²SCAN-D4 against ωB97M-V": {"on_each_member's_sign": {"agree": 4, "disagree": 0}, "on_each_pair's_order": {"agree": 6, "disagree": 0}, "mean_difference": -0.24, "mean_absolute_difference_as_percent_of_the_mean_size": 3.3, "mean_absolute_difference_in_changes_between_members_as_percent_of_their_mean_size": 24.0}, "B2GP-PLYP-D3(BJ) against ωB97M-V": {"on_each_member's_sign": {"agree": 4, "disagree": 0}, "on_each_pair's_order": {"agree": 6, "disagree": 0}, "mean_difference": -0.115, "mean_absolute_difference_as_percent_of_the_mean_size": 1.5, "mean_absolute_difference_in_changes_between_members_as_percent_of_their_mean_size": 4.9}, "CCSD(T) against ωB97M-V": {"on_each_member's_sign": {"agree": 4, "disagree": 0}, "on_each_pair's_order": {"agree": 6, "disagree": 0}, "mean_difference": 0.01, "mean_absolute_difference_as_percent_of_the_mean_size": 0.3, "mean_absolute_difference_in_changes_between_members_as_percent_of_their_mean_size": 2.4}}}, {"quantity": "the adiabatic ionisation energy, in eV", "methods_and_checks": ["Single points in PySCF, in a triple-zeta basis with diffuse functions (quadruple zeta for CCSD(T)), on ωB97X-D3(BJ) structures, with a shared spin–orbit shift and, unless the value is vertical, zero-point energy. A member may never have been made. Each ion has the lowest form that any start reached. Other isomers weren't searched for, and may lie lower. The check that follows covers only the members that are marked as within it. On 23 measured adiabatic ionisation energies of transition metals' compounds (small oxides, carbonyls, Cp compounds and three monofluorides), ωB97M-V is off by a mean of 0.22 eV (2.9%), which passes the limit of 5% that was set beforehand, as do its trends."], "members": [{"member": "Hf(SH)", "note": "In the reference determinant of B2GP-PLYP-D3(BJ), Hf(SH) is a mixture of spins (⟨S²⟩ is 0.94, against 0.75 for a pure doublet), which makes B2GP-PLYP-D3(BJ) less sure. In ωB97M-V, Hf(SH)⁺ is a mixture of spins (⟨S²⟩ is 0.34, against 0.00 for a pure singlet), and no energy is corrected for that.", "ωB97M-V": 6.68, "PBE0-D3(BJ)": 6.63, "r²SCAN-D4": 6.57, "B2GP-PLYP-D3(BJ)": 6.64, "CCSD(T)": 6.75}, {"member": "Hf(SH)2", "ωB97M-V": 7.22, "PBE0-D3(BJ)": 6.95, "r²SCAN-D4": 6.87, "B2GP-PLYP-D3(BJ)": 7.05, "CCSD(T)": 7.27}, {"member": "Hf(SH)3", "ωB97M-V": 6.98, "PBE0-D3(BJ)": 6.93, "r²SCAN-D4": 6.95, "B2GP-PLYP-D3(BJ)": 6.89, "CCSD(T)": 6.98}, {"member": "Hf(SH)4", "ωB97M-V": 9.22, "PBE0-D3(BJ)": 9.0, "r²SCAN-D4": 8.96, "B2GP-PLYP-D3(BJ)": 9.13, "CCSD(T)": 9.27}], "agreement": {"margin": 0.05, "all methods": {"on_each_member's_sign": {"agree": 4, "disagree": 0}, "on_each_pair's_order": {"agree": 5, "disagree": 1}}, "PBE0-D3(BJ) against ωB97M-V": {"on_each_member's_sign": {"agree": 4, "disagree": 0}, "on_each_pair's_order": {"agree": 5, "disagree": 0, "too_close_to_tell": 1}, "mean_difference": -0.148, "mean_absolute_difference_as_percent_of_the_mean_size": 2.0, "mean_absolute_difference_in_changes_between_members_as_percent_of_their_mean_size": 10.6}, "r²SCAN-D4 against ωB97M-V": {"on_each_member's_sign": {"agree": 4, "disagree": 0}, "on_each_pair's_order": {"agree": 5, "disagree": 1}, "mean_difference": -0.187, "mean_absolute_difference_as_percent_of_the_mean_size": 2.5, "mean_absolute_difference_in_changes_between_members_as_percent_of_their_mean_size": 14.1}, "B2GP-PLYP-D3(BJ) against ωB97M-V": {"on_each_member's_sign": {"agree": 4, "disagree": 0}, "on_each_pair's_order": {"agree": 6, "disagree": 0}, "mean_difference": -0.0975, "mean_absolute_difference_as_percent_of_the_mean_size": 1.3, "mean_absolute_difference_in_changes_between_members_as_percent_of_their_mean_size": 5.0}, "CCSD(T) against ωB97M-V": {"on_each_member's_sign": {"agree": 4, "disagree": 0}, "on_each_pair's_order": {"agree": 6, "disagree": 0}, "mean_difference": 0.0425, "mean_absolute_difference_as_percent_of_the_mean_size": 0.6, "mean_absolute_difference_in_changes_between_members_as_percent_of_their_mean_size": 2.7}}}, {"quantity": "the adiabatic electron affinity, in eV", "methods_and_checks": ["Single points in PySCF, in a triple-zeta basis with diffuse functions (quadruple zeta for CCSD(T)), on ωB97X-D3(BJ) structures, with a shared spin–orbit shift and, unless the value is vertical, zero-point energy. A member may never have been made. Each ion has the lowest form that any start reached. Other isomers weren't searched for, and may lie lower. The check that follows covers only the members that are marked as within it. On 36 measured adiabatic electron affinities of transition metals' compounds (mostly oxides and carbonyls, with only two halides), ωB97M-V is off by a mean of 0.20 eV (9.8%), which passes the limit of 12% that was set beforehand, as do its trends."], "members": [{"member": "Hf(SH)", "note": "Hf(SH)⁻ has 1 stretched or broken S–H bond (3.62 Å) and 1 new Hf–H contact at a bonding distance (1.92 Å). So this value isn't comparable with an intact ion's. In ωB97M-V the neutral is 0.84 eV lower at the anion's structure than at its own, so it has a lower form. In the reference determinant of B2GP-PLYP-D3(BJ), Hf(SH) is a mixture of spins (⟨S²⟩ is 0.94, against 0.75 for a pure doublet), which makes B2GP-PLYP-D3(BJ) less sure.", "ωB97M-V": 2.66, "PBE0-D3(BJ)": 2.71, "r²SCAN-D4": 2.89, "B2GP-PLYP-D3(BJ)": 2.83, "CCSD(T)": 2.94}, {"member": "Hf(SH)2", "ωB97M-V": 1.13, "PBE0-D3(BJ)": 1.2, "r²SCAN-D4": 1.22, "B2GP-PLYP-D3(BJ)": 1.18, "CCSD(T)": 1.16}, {"member": "Hf(SH)3", "note": "Hf(SH)3⁻ has 1 stretched or broken S–H bond (3.37 Å) and 1 new Hf–H contact at a bonding distance (1.89 Å). So this value isn't comparable with an intact ion's.", "ωB97M-V": 3.53, "PBE0-D3(BJ)": 3.43, "r²SCAN-D4": 3.47, "B2GP-PLYP-D3(BJ)": 3.61, "CCSD(T)": 3.63}, {"member": "Hf(SH)4", "ωB97M-V": 1.24, "PBE0-D3(BJ)": 1.25, "r²SCAN-D4": 1.22, "B2GP-PLYP-D3(BJ)": 1.11, "CCSD(T)": 1.19}], "agreement": {"margin": 0.05, "all methods": {"on_each_member's_sign": {"agree": 4, "disagree": 0}, "on_each_pair's_order": {"agree": 5, "disagree": 1}}, "PBE0-D3(BJ) against ωB97M-V": {"on_each_member's_sign": {"agree": 4, "disagree": 0}, "on_each_pair's_order": {"agree": 5, "disagree": 0, "too_close_to_tell": 1}, "mean_difference": 0.0075, "mean_absolute_difference_as_percent_of_the_mean_size": 2.7, "mean_absolute_difference_in_changes_between_members_as_percent_of_their_mean_size": 6.4}, "r²SCAN-D4 against ωB97M-V": {"on_each_member's_sign": {"agree": 4, "disagree": 0}, "on_each_pair's_order": {"agree": 5, "disagree": 0, "too_close_to_tell": 1}, "mean_difference": 0.06, "mean_absolute_difference_as_percent_of_the_mean_size": 4.7, "mean_absolute_difference_in_changes_between_members_as_percent_of_their_mean_size": 11.4}, "B2GP-PLYP-D3(BJ) against ωB97M-V": {"on_each_member's_sign": {"agree": 4, "disagree": 0}, "on_each_pair's_order": {"agree": 5, "disagree": 1}, "mean_difference": 0.0425, "mean_absolute_difference_as_percent_of_the_mean_size": 5.0, "mean_absolute_difference_in_changes_between_members_as_percent_of_their_mean_size": 10.8}, "CCSD(T) against ωB97M-V": {"on_each_member's_sign": {"agree": 4, "disagree": 0}, "on_each_pair's_order": {"agree": 5, "disagree": 0, "too_close_to_tell": 1}, "mean_difference": 0.09, "mean_absolute_difference_as_percent_of_the_mean_size": 5.4, "mean_absolute_difference_in_changes_between_members_as_percent_of_their_mean_size": 12.3}}}, {"quantity": "the peak of the total cross section for ionisation by electrons, in Å²", "methods_and_checks": ["The binary-encounter-Bethe (BEB) model, on PySCF's Hartree–Fock orbitals with its threshold moved to DFT's ionisation energy, or on G₀W₀'s levels from ωB97X-D3(BJ). Both have core potentials beyond Ne. On 1 measured peak cross section of a transition metal's compound, BEB on Hartree–Fock's levels is off by 0.30 Å² (2.0%), but that is too few to judge."], "members": [{"member": "Hf(SH)", "note": "In the reference determinant of B2GP-PLYP-D3(BJ), Hf(SH) is a mixture of spins (⟨S²⟩ is 0.94, against 0.75 for a pure doublet), which makes B2GP-PLYP-D3(BJ) less sure.", "BEB on Hartree–Fock's levels": 10.7, "BEB on G₀W₀'s levels": 11.4}, {"member": "Hf(SH)2", "BEB on Hartree–Fock's levels": 13.2, "BEB on G₀W₀'s levels": 14.4}, {"member": "Hf(SH)3", "BEB on Hartree–Fock's levels": 16.2, "BEB on G₀W₀'s levels": 17.9}, {"member": "Hf(SH)4", "BEB on Hartree–Fock's levels": 19.3, "BEB on G₀W₀'s levels": 21.5}], "agreement": {"BEB on G₀W₀'s levels against BEB on Hartree–Fock's levels": {"on_each_member's_sign": {"agree": 4, "disagree": 0}, "on_each_pair's_order": {"agree": 6, "disagree": 0}, "mean_difference": 1.45, "mean_absolute_difference_as_percent_of_the_mean_size": 9.8, "mean_absolute_difference_in_changes_between_members_as_percent_of_their_mean_size": 17.4}}}, {"quantity": "the mean static electronic polarisability, in Å³", "methods_and_checks": ["ωB97M-V without its VV10 term, in PySCF, with all electrons in x2c-TZVPPall and diffuse functions. The polarisability is the electronic part alone, from the dipole in small static fields. The check that follows covers only the members that are marked as within it. On 16 measured polarisabilities (of hydrides, halides, three metallocenes and OsO4), ωB97M-V is off by a mean of 0.31 Å³ (3.6%), which passes the limit of 6% that was set beforehand, as do its trends."], "members": [{"member": "Hf(SH)", "note": "In the reference determinant of B2GP-PLYP-D3(BJ), Hf(SH) is a mixture of spins (⟨S²⟩ is 0.94, against 0.75 for a pure doublet), which makes B2GP-PLYP-D3(BJ) less sure.", "ωB97M-V": 15.9}, {"member": "Hf(SH)2", "ωB97M-V": 15.8}, {"member": "Hf(SH)3", "ωB97M-V": 16.7}, {"member": "Hf(SH)4", "ωB97M-V": 19.1}]}]}